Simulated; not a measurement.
{"formula": "CuGa2AsSe2", "space_group": "I-4m2", "property": "self-trapping of a carrier as a small polaron", "of": {"carrier": "hole"}, "method": {"name": "r²SCAN supercell at one k-point, searched from several distortions in PBEsol, with the carrier's self-interaction avoided by taking its energy from an orbital of the distorted, neutral cell and its forces from a run with a twentieth of it", "program": "VASP 6.6.1, with our DFT code for the permittivities", "known_error": "In 34 cases in oxides and halides, of which only three were free holes, it agreed with measurement on whether a carrier traps itself."}, "notes": ["A starting distortion around a single atom was calculated for Cu, Se and As, and for no other element.", "The remaining notes are on the crystal's structure and ground state.", "r²SCAN puts Cu's and Ag's filled d levels too high, so such a compound's gap is typically 0.6 to 1.1 eV too narrow, and can close."], "values": {"trapping_energy_eV": 0.0}, "structure": {"cell": {"a": 3.963, "c": 16.921}, "sites": [["Cu", "2a", 0, 0, 0], ["Ga", "4e", 0, 0, 0.3337], ["As", "2c", 0, 0.5, 0.25], ["Se", "4f", 0, 0.5, 0.5803]], "relaxed_in": "r²SCAN", "starting_structure": "a calculated one, made by putting other elements into a structure from the Materials Project or the Crystallography Open Database and relaxing it with the learned potential PET-OMat"}, "ground_state": {"method": "r²SCAN", "program": "our DFT code", "energy_above_hull_meV_per_atom": 12, "magnetic_order": "none"}, "notes_on_the_results": {"notes": ["The supercell has 54 atoms, and its images lie 11.9 Å apart. In that cell, at one mean-value k-point, away from Γ, VASP relaxed six starting distortions with PBEsol, in which none bound the hole, and then the likeliest of them with r²SCAN. In r²SCAN, at that k-point, the undistorted cell's highest filled orbital is 55% on Cu, 32% on Se, 8% on As and 5% on Ga, counting only what lies within spheres about the atoms.", "No self-trapped hole was found. From the likeliest starting structure it spread too far to count as localised in both functionals, even when the forces that it exerts on the atoms were artificially increased. So the trapping energy is given as 0. A large polaron, wider than the cell, isn't ruled out."]}, "run_times": {"this_property": ["Our DFT code, r²SCAN single point (6 atoms, 64 k-points): 6 s on 4 vCPUs (AMD EPYC).", "Our DFT code, r²SCAN DFPT permittivity and Born charges with their ground state (6 atoms, 64 k-points): 4.4 min on 4 vCPUs (AMD EPYC).", "Our DFT code, r²SCAN DFPT Γ-point phonons with their ground state (6 atoms, 64 k-points): 14 min on 4 vCPUs (AMD EPYC)."]}}